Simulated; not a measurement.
{"formula": "GeS", "space_group": "P2_1/m", "property": "band gap under pressure", "method": {"name": "r²SCAN+rVV10, from cells of slightly less and more volume with the shape and atoms relaxed, at 0 K", "program": "dft", "known_error": "In our tests of r²SCAN on nine mostly stiff crystals without moments, the gap's dE/d ln V was on average 1.0 eV from the measured one and its dE/dP 7 meV per GPa, though a soft crystal's error per GPa can be many times that."}, "notes": ["Its molecules, chains or layers are only weakly bound to one another, so the modulus, and any slope per GPa, is rough."], "caution": "The crystal's structure or ground state is in some doubt; see the notes after the results.", "values": {"gap_slope_with_pressure_meV_per_GPa": -191, "gap_slope_with_log_volume_eV": 4.73, "least_direct_gap_slope_with_log_volume_eV": 3.64, "hydrostatic_bulk_modulus_GPa": 24.7}, "measured": ["Measured on GeS (alpha-SnS type, Pnma): bulk modulus 40.7 GPa."], "structure": {"cell": {"a": 4.495, "b": 3.636, "c": 5.639, "beta": 110.66}, "sites": [["Ge", "2e", 0.2421, 0.25, 0.389], ["S", "2e", 0.1326, 0.25, 0.7771]], "relaxed_in": "r²SCAN+rVV10", "starting_structure": "a calculated one from the Alexandria database"}, "ground_state": {"method": "r²SCAN+rVV10", "program": "dft", "energy_above_hull_meV_per_atom": 50, "band_gap_eV": 0.21, "magnetic_order": "none"}, "notes_on_the_results": {"notes": ["With 1% less and more volume (steps of 0.01 in ln V), and the shape and atoms relaxed, the pressure changes by +0.26 and −0.24 GPa, which is a bulk modulus of 24.7 GPa. Each 1% of volume changes a by 0.34%, b by 0.11% and c by 0.43%, and the angles too.", "The r²SCAN+rVV10 gap changes by −48 meV when squeezed and by +47 meV when stretched, so dE/d ln V is 4.73 eV and dE/dP is −191.3 meV per GPa.", "The least direct gap changes by −37 meV when squeezed and by +36 meV when stretched, so its dE/d ln V is 3.64 eV and its dE/dP is −147.0 meV per GPa.", "The remaining notes are on the crystal's structure and ground state.", "Another structure of this formula, a measured one (COD 2107064) in space group Pnma, whose strongest bonds, judged by their lengths, form layers, lies 30 meV per atom below the crystal.", "In r²SCAN+rVV10, a gap as narrow as this crystal's is often half the real one, or less."]}, "run_times": {"this_property": ["r²SCAN+rVV10 relaxation in a fixed cell, 7 runs (4 atoms, 420 k-points): from 4 s (2 steps) to 10 s (5 steps) on 16 vCPUs (AMD EPYC), summing to 48 s.", "r²SCAN+rVV10 single point with band energies, 3 runs (4 atoms, 270 k-points, bands at 392 k-points): 7 s each on 16 vCPUs (AMD EPYC), summing to 21 s.", "Together these used 18 vCPU-minutes."]}}